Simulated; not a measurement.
{"formula": "CsCaMn2Br8", "space_group": "P-3", "property": "electric field gradients and quadrupole couplings", "method": {"name": "r²SCAN+U+rVV10 (U = 1.7 eV on Mn)", "program": "dft", "known_error": "In our tests on 74 crystals, none a known magnet or with a U, 83 quadrupole couplings lay typically 10% from the measured ones, but small ones can be far off, and in four salts with nearly degenerate d orbitals Fe's Mössbauer splittings were mostly 1.6 to 3 times too large."}, "notes": ["The gradients are for atoms at rest. Vzz is the tensor's principal value of largest size. A coupling is the size of eQVzz/h, for the isotope's tabulated quadrupole moment Q (Stone, IAEA, INDC(NDS)-0833, 2021). A site's number counts its element's sites in the structure's order.", "The gradients are those of the magnetic state, whose order, uneven filling of the orbitals or slight distortion can give a site a gradient or an asymmetry that the structure's symmetry forbids. Where it makes a site's atoms differ, the largest is given. An NQR line leaves out the hyperfine field of that order, which would split it.", "The remaining notes are on the crystal's structure and ground state.", "r²SCAN+U+rVV10 can choose the wrong magnetic order, or give one to a crystal that really has none."], "caution": "Some of these results are doubtful; see the notes after them.", "structure": {"cell": {"a": 6.817, "c": 9.78}, "sites": [["Cs", "1a", 0, 0, 0], ["Ca", "1b", 0, 0, 0.5], ["Mn", "2d", "1/3", "2/3", 0.2497], ["Br", "2d", "1/3", "2/3", -0.0005], ["Br", "6g", 0.0208, 0.3458, 0.6764]], "relaxed_in": "r²SCAN+U+rVV10 (U = 1.7 eV on Mn)", "starting_structure": "a calculated one from the Alexandria database"}, "values": {"sites": {"Cs": {"Vzz_1e21_V_per_m2": 0.46, "asymmetry": 0.0, "isotope": "133Cs", "quadrupole_coupling_size_MHz": 0.038, "highest_NQR_line_MHz": 0.008}, "Ca": {"Vzz_1e21_V_per_m2": -0.46, "asymmetry": 0.0, "isotope": "43Ca", "quadrupole_coupling_size_MHz": 0.458, "highest_NQR_line_MHz": 0.098}, "Mn": {"Vzz_1e21_V_per_m2": -0.46, "asymmetry": 0.0, "isotope": "55Mn", "quadrupole_coupling_size_MHz": 3.65, "highest_NQR_line_MHz": 1.1}, "Br1": {"Vzz_1e21_V_per_m2": 10.4, "asymmetry": 0.0, "Vzz_axis": "along c (towards a neighbouring Mn)", "isotope": "79Br", "quadrupole_coupling_size_MHz": 77.9, "highest_NQR_line_MHz": 38.9}, "Br2": {"Vzz_1e21_V_per_m2": 15.9, "asymmetry": 0.39, "Vzz_axis": "towards a neighbouring Mn", "isotope": "79Br", "quadrupole_coupling_size_MHz": 119, "highest_NQR_line_MHz": 60.8}}}, "ground_state": {"method": "r²SCAN+U+rVV10", "program": "dft", "energy_above_hull_meV_per_atom": 106, "magnetic_order": "ferromagnetic"}, "notes_on_the_results": {"notes": ["By Löwdin's projections, Br1's p orbital along the axis of Vzz holds 1.77 electrons, and the two across it 1.83 each on average; Br2's p orbital along the axis of Vzz holds 1.76 electrons, and the two across it 1.87 each on average. These counts move charge from anions to cations, so they compare only between sites with like neighbours, and to about 0.03 electron. In our tests an imbalance of under 0.2 electron followed the gradient poorly.", "At Cs, Ca and Mn, a coarser mesh of k-points may change the gradient by up to a quarter, or by 0.04 × 10²¹ V/m² where it is small.", "The remaining notes are on the crystal's structure and ground state.", "The electrons with a U may settle in several states, and this is the lowest that a search found in this cell.", "The ground state's Fermi level lies about 0.2 eV below a gap of about 4.0 eV, with 1 hole between them for every 12 atoms.", "The crystal comes out as a metal with its U, which suits insulators: a U favours moments, and an order of charges or orbitals that would open a gap can be missed."]}, "run_times": {"this_property": ["r²SCAN+U+rVV10 single point with electric field gradients, 2 runs (12 atoms, spin-polarised): 80 s (288 k-points) and 95 s (648 k-points) on 16 vCPUs.", "r²SCAN+U+rVV10 single point (12 atoms, 288 k-points, spin-polarised): 98 s on 16 vCPUs (Intel Xeon).", "Together these used 73 vCPU-minutes."]}}